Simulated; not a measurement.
{"formula": "MgTaCoRu", "space_group": "F-43m", "property": "optical response and colour of a metal", "method": {"name": "r²SCAN", "program": "dft", "known_error": "In our tests on 21 metals, its reflectance near 633 nm missed the measured one by 4 percentage points in the median, but by 19 to 28 in copper, TiN and AuAl₂, and in an earlier test by 38 in VN."}, "notes": ["The spectrum is that of independent particles, without local fields or spin–orbit coupling. The free electrons' damping isn't calculated, but taken as 0.1 eV. The transitions between bands are smeared by 0.1 eV, and their lifetimes, which would smooth peaks and dips, are left out.", "A reflectance is a flat surface's at normal incidence, and the colour is that of its mirror reflection in daylight. They and ε are means over polarisations. The film is free-standing and has that mean ε, and the sunlight is AM1.5G. The sphere is far smaller than the wavelength, and a value for a range is a mean over photon energy. The dip is the lowest clear local minimum from 390 to 750 nm, and its place is only rough.", "These are the figures of the magnetic order that is given, and can change much with that order. The plasma energy and colour can be far off if the moments are false. Its magnetic order, with its orbitals, has less symmetry than the structure, and so adds to any difference between polarisations. Domains, or warmth, would average that part out.", "The lowest plasmon is taken as the first energy at which ε₁ rises through zero with an ε₂ under 2, or under 5 if that zero is sharp. The strongest peak of energy loss can lie far higher. Over 8 eV ε₁ often grazes zero, so the plasmon can be many eV wide, and another zero could have counted. Its energy hasn't been tested against measurement.", "The remaining notes are on the crystal's structure and ground state.", "r²SCAN puts the magnetic metals Cr, Fe and Co too low in energy beside many of their compounds, so one that has been made can seem unstable, most of all where that element is among its competing phases."], "caution": "The crystal's structure or ground state is in some doubt; see the notes after the results.", "values": {"unscreened_plasma_energy_of_free_electrons_eV": 2.28, "lowest_plasmon_eV": 16.14, "interband_onset_eV": null, "reflectance_percent": {"450 nm": 49, "550 nm": 51, "633 nm": 53, "650 nm": 52}, "permittivity_at_633_nm": {"ε1": 9.1, "ε2": 24}, "dip_in_reflectance": {"wavelength_nm": 490, "reflectance_percent": 47}, "interband_ε2": {"0.5 eV": 56, "0.75 eV": 45, "1 eV": 37, "1.25 eV": 28, "1.5 eV": 24, "2 eV": 24, "3 eV": 23, "5 eV": 9.9}, "colour_CIELAB": {"L*": 77, "a*": 2, "b*": 2, "C*": 3}, "sunlight_absorbed_by_an_opaque_piece_percent": 46, "daylight_through_a_10_nm_film_percent": 20, "width_of_hyperbolic_range_eV": null, "absorption_of_a_small_sphere_in_water_um2_per_um3": {"400 to 700 nm": 9.3, "700 to 1350 nm": 4.2}, "mean_interband_ε2_from_800_to_2500_nm": 37}, "structure": {"cell": {"a": 6.118}, "sites": [["Mg", "4a", 0, 0, 0], ["Ta", "4b", 0.5, 0.5, 0.5], ["Co", "4c", 0.25, 0.25, 0.25], ["Ru", "4d", 0.75, 0.75, 0.75]], "relaxed_in": "r²SCAN", "starting_structure": "a calculated one from the Alexandria database"}, "ground_state": {"method": "r²SCAN", "program": "dft", "energy_above_hull_meV_per_atom": 38, "magnetic_order": "antiferromagnetic"}, "notes_on_the_results": {"notes": ["The free electrons' plasma energy is 2.28 eV (2.3 along b, 2.3 along a and 2.2 along c). The mean ε₁ first rises through zero at 0.24 eV, but with an ε₂ of 87 that is too damped to count as a plasmon. The lowest zero that is sharp, or has little loss, is the plasmon at 16.14 eV.", "Up to 8 eV, the mean ε₂ of the transitions between bands has local peaks of 26 at 3.3 eV and 4.8 at 7.5 eV. It is already over 1 at 0.3 eV, the lowest energy that is looked at, so no onset is given. A clear window, in which it stays under 1 just above the plasmon, is looked for only where the plasmon lies under 5 eV.", "At 633 nm, depending on the polarisation, the reflectance runs from 51 to 55%, a contrast of 4 points.", "The absorption of a small sphere of it in water has no strong, clear peak between 0.5 and 5 eV, but rises to 53 μm² per μm³ by 5 eV. The sphere's plasmon needs ε₁ near −3.5 and a small ε₂.", "From 3.48 eV to 3.54 eV, ε₁ is negative for one polarisation and positive for another. But to count as hyperbolic it has to be larger in size than ε₂ in both, and no such range is 0.05 eV wide. Within that stretch it comes nearest at 3.52 eV, where ε is −0.69 + 25i along b and 0.59 + 25i along c.", "The order of its spins splits polarisations that the structure makes alike, so its contrast between polarisations and any hyperbolic range may owe something to that order, and aren't given as values.", "The remaining notes are on the crystal's structure and ground state.", "DFT often gives a metal weak moments that the real one lacks, so this one's may not be real."]}, "run_times": {"this_property": ["r²SCAN single point with independent-particle optics (8 atoms, 2,048 k-points, 123 bands, k·p interpolation between the k-points, spin-polarised): 2.4 min on 16 vCPUs (AMD EPYC)."]}}